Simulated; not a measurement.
{"material": "Ti₃Pd₅ on InGaP₂(001)", "family": "metallic compounds on III–V and II–VI semiconductors", "design": {"semiconductor": "InGaP2", "face": "(001)", "contact": "Ti3Pd5"}, "name": "Ti₃Pd₅ on InGaP₂(001)", "semiconductor": "InGaP2", "semiconductor_face": "(001)", "contact": "Ti3Pd5", "contact_structure": "relaxed from COD 1522190", "contact_space_group": "P4/mmm", "spin": "none, so any magnetic order is left out", "terminating_element": null, "segregated_element": null, "method": "Periodic cells of alternating semiconductor and contact, each with two interfaces and its own orientation of the contact, which takes the strain. The learned potential PET-MAD chose each cell's endings and arrangement. Our DFT code then relaxed all but the semiconductor's middle in r²SCAN (PAW, 480 eV). A barrier joins r²SCAN's Fermi level to the bulk's HSE06 band edges through the electrostatic potential in that middle, with spin–orbit coupling in the valence edge. It and the interface energy are means of the cell's two interfaces. The interface energy is against the bulk semiconductor and the strained contact, whose strain energy is the learned potential's, at the chemical potentials given, which are in the middle of any range that is left free, and against the pure element for any added atoms. That with no reservoir has each cell at the potentials that favour it least, of those that the two crystals allow with the difference between the two mixed elements held as given. A relaxation has settled once its forces are under 0.12 eV/Å and the next step promises under 0.03 eV, or once they are under 0.35 eV/Å and two steps have gained under 0.03 eV.", "check_against_measurements": {"summary": "This method failed its comparison with measurements on such contacts. Against 47 published barriers of cleanly laid contacts on III–V crystals, nearly all pure metals and two on an antimony-covered face, it was 0.30 eV off (root mean square), and 0.19 eV too low on average. The difference between two contacts on one crystal was 0.22 eV off, which is worse than the 0.17 eV of predicting none, though the difference between two semiconductors under one metal did beat that. These compounds, the ordered alloys and interface energies are unchecked. So these values are this method's, and aren't known to be a real contact's.", "properties": {}}, "notes": ["every interface is clean and at 0 K; the search lets the outer 3 to 4 Å of each crystal mix, which for a reactive metal can take up most or all of the contact, as that may be only 11 Å thick", "the search is short and can miss the lowest arrangement, and the barriers have no image lowering or band bending", "the k-mesh is shifted to leave out the zone's centre, so states at a band's very edge aren't sampled; a negative barrier means that the Fermi level lies in the band, and its size is rough", "VASP supplied the band edges' small steps from the k-mesh to the true extrema, and the spin–orbit shift", "the two mixed elements' chemical potentials differ as the energies of formation of InP and GaP do, or as nearly as the contact allows", "InGaP₂ is an ordered crystal, which stands for the alloy with equal parts"], "caution": "Some of these results are doubtful; see the notes after them.", "electron_barrier_eV": 0.72, "hole_barrier_eV": 1.01, "hse06_band_gap_eV": 1.73, "interface_energy_J_per_m2": 0.0, "interface_energy_with_no_reservoir_J_per_m2": 0.45, "values_are": "means over the cells", "cells_without_a_result": 0, "barrier_standard_error_eV": 0.18, "barrier_standard_error_is": "from the difference between a cell's two interfaces", "chemical_potentials_against_the_elements_eV": {"In": -0.35, "Ga": -0.64, "P": -0.35, "Ti": -0.86, "Pd": -0.51}, "cells": [{"contact_face": "(001)", "contact_strains_percent": [-3.4, -3.4], "area_angstrom2": 80.1, "formula": "Ga20In20P45Pd47Ti25", "electron_barrier_eV": 0.72, "hole_barrier_eV": 1.01, "interface_energy_J_per_m2": 0.0, "rough_electron_barriers_at_the_semiconductors_upper_and_lower_faces_from_the_field_in_its_middle_eV": [0.54, 0.91], "k_mesh": [4, 4, 1], "largest_force_eV_per_angstrom": 0.073, "relaxation_settled": true, "thickest_mixed_layer_angstrom": 3.3, "contact_atoms": 72, "contact_atoms_over_3.6_angstrom_from_the_semiconductors": 33, "structure_from_the_learned_potential": {"lattice_angstrom": [[4.002, 8.004, 0.0], [-8.004, 4.002, 0.0], [-2.082, 0.474, 36.943]], "species": ["Pd", "Pd", "Pd", "Pd", "Pd", "Pd", "Pd", "Pd", "Ti", "Ti", "Ti", "Ti", "Ti", "Ti", "Ti", "Ti", "P", "P", "P", "Pd", "Pd", "Pd", "Pd", "Pd", "P", "P", "Pd", "In", "In", "In", "In", "In", "Pd", "P", "P", "P", "P", "P", "Ga", "Ga", "Ga", "Ga", "Ga", "P", "P", "P", "P", "P", "In", "In", "In", "In", "In", "P", "P", "P", "P", "P", "Ga", "Ga", "Ga", "Ga", "Ga", "P", "P", "P", "P", "P", "In", "In", "In", "In", "In", "P", "P", "P", "P", "P", "Ga", "Ga", "Ga", "Ga", "Ga", "P", "P", "P", "P", "P", "In", "In", "In", "In", "In", "P", "P", "P", "P", "P", "Ga", "Ga", "Pd", "Ga", "Ga", "Ga", "Ti", "Pd", "Pd", "Pd", "Pd", "P", "Pd", "Pd", "Pd", "P", "P", "P", "P", "Ti", "Ti", "Ti", "Ti", "Ti", "Ti", "Ti", "Ti", "Pd", "Pd", "Pd", "Pd", "Pd", "Pd", "Pd", "Pd", "Pd", "Pd", "Pd", "Pd", "Pd", "Pd", "Pd", "Pd", "Ti", "Ti", "Ti", "Ti", "Ti", "Ti", "Ti", "Ti", "Pd", "Pd", "Pd", "Pd", "Pd", "Pd", "Pd", "Pd"], "cartesian_positions_angstrom": [[1.098, 6.213, -15.348], [-1.133, 1.993, -15.178], [0.127, 9.232, -15.22], [-4.196, 11.094, -15.148], [-2.214, 5.121, -15.078], [-3.157, 7.956, -14.994], [-5.835, 6.936, -15.04], [-4.888, 4.178, -15.026], [-0.029, 4.082, -14.215], [-0.932, 7.177, -14.12], [-2.021, 10.123, -14.016], [-7.08, 4.988, -13.862], [-5.108, 9.054, -13.718], [-3.011, 3.116, -13.422], [1.978, 8.123, -13.312], [-3.973, 6.131, -13.203], [0.798, 5.962, -12.804], [-0.84, 2.287, -12.725], [-0.2, 9.083, -12.696], [-1.522, 5.404, -12.358], [-3.791, 10.722, -12.294], [-6.418, 7.014, -12.217], [-5.418, 4.203, -11.982], [-2.348, 8.204, -11.949], [-4.595, 8.339, -11.406], [-3.181, 4.156, -11.231], [-0.137, 1.074, -10.834], [1.876, 7.282, -10.515], [-2.142, 10.267, -10.068], [-1.976, 6.413, -9.908], [-5.745, 5.899, -9.851], [-2.182, 2.342, -9.683], [2.166, 4.936, -9.504], [0.176, 6.037, -8.518], [0.04, 1.978, -8.382], [-4.05, 9.971, -8.354], [-0.207, 10.003, -8.298], [-3.872, 6.039, -8.222], [-4.009, 4.001, -6.977], [-3.98, 8.045, -6.966], [-0.065, -0.031, -7.046], [0.047, 4.053, -7.096], [0.018, 7.966, -7.047], [-6.042, 4.007, -5.723], [1.998, 4.007, -5.711], [1.981, 8.012, -5.712], [-1.963, 3.996, -5.741], [-1.964, 7.989, -5.705], [-2.001, 10.005, -4.164], [-6.003, 6.003, -4.164], [2.001, 6.003, -4.164], [-2.001, 2.001, -4.164], [-2.001, 6.003, -4.164], [0.0, 10.005, -2.616], [-4.002, 6.003, -2.616], [-4.002, 10.005, -2.616], [0.0, 2.001, -2.616], [0.0, 6.003, -2.616], [-4.002, 4.002, -1.308], [-4.002, 8.004, -1.308], [0.0, 0.0, -1.308], [0.0, 4.002, -1.308], [0.0, 8.004, -1.308], [-6.003, 4.002, 0.0], [2.001, 4.002, 0.0], [2.001, 8.004, 0.0], [-2.001, 4.002, 0.0], [-2.001, 8.004, 0.0], [-2.001, 10.005, 1.549], [-6.003, 6.003, 1.549], [2.001, 6.003, 1.549], [-2.001, 2.001, 1.549], [-2.001, 6.003, 1.549], [0.0, 10.005, 3.098], [-4.002, 6.003, 3.098], [-4.002, 10.005, 3.098], [0.0, 2.001, 3.098], [0.0, 6.003, 3.098], [-4.002, 4.002, 4.406], [-4.002, 8.004, 4.406], [0.0, 0.0, 4.406], [0.0, 4.002, 4.406], [0.0, 8.004, 4.406], [-6.005, 3.956, 5.722], [1.999, 4.033, 5.673], [1.996, 8.018, 5.74], [-2.014, 3.952, 5.712], [-1.973, 8.033, 5.753], [-6.115, 6.023, 7.149], [-1.958, 5.962, 7.217], [2.126, 5.996, 7.249], [-2.027, 1.998, 7.332], [-1.882, 10.023, 7.38], [-4.12, 5.9, 8.697], [-3.943, 10.091, 8.857], [0.122, 5.896, 8.786], [-0.028, 2.075, 8.92], [0.074, 9.948, 9.172], [-3.526, 7.93, 9.613], [-0.569, 7.829, 9.903], [-7.922, 4.103, 10.107], [-0.226, 4.102, 10.259], [-5.625, 5.096, 10.556], [-2.758, 4.868, 10.645], [-1.891, 2.045, 10.868], [-4.607, 2.911, 11.335], [-4.246, 9.666, 11.368], [0.888, 6.318, 11.53], [-2.263, 7.394, 11.59], [2.602, 7.922, 12.039], [-6.91, 4.725, 12.669], [0.173, 3.649, 12.692], [-4.11, 5.468, 12.722], [-2.187, 9.676, 12.918], [-2.959, 2.875, 13.01], [-5.382, 8.488, 13.081], [-0.93, 6.241, 13.078], [0.064, 8.556, 13.398], [-1.121, 1.539, 13.944], [-4.259, 10.585, 14.004], [-3.138, 7.613, 14.081], [-5.09, 3.502, 14.252], [-6.077, 6.501, 14.341], [-2.024, 4.58, 14.436], [0.933, 5.548, 14.507], [1.816, 7.707, 15.468], [-7.23, 4.464, 15.464], [-2.16, 9.583, 15.562], [-3.096, 2.456, 15.601], [-1.065, 6.896, 15.471], [-0.111, 3.395, 15.596], [-4.035, 5.633, 15.582], [-4.994, 8.553, 15.715], [-1.998, 4.673, 17.215], [-1.077, 1.455, 17.342], [-6.128, 6.441, 17.23], [-5.142, 3.614, 17.206], [-0.107, 8.558, 17.318], [0.84, 5.606, 17.235], [-4.172, 10.658, 17.317], [-2.961, 7.547, 17.33], [-3.076, 2.608, 18.522], [1.864, 7.545, 18.786], [-7.109, 4.542, 18.8], [-2.12, 9.622, 18.635], [-1.065, 6.584, 18.811], [-0.094, 3.525, 18.606], [-5.093, 8.551, 18.521], [-4.059, 5.589, 18.6], [-2.077, 4.517, 20.086], [-1.103, 1.576, 20.136], [-6.059, 6.598, 19.983], [-5.012, 3.646, 19.993], [-0.107, 8.713, 19.977], [0.962, 5.409, 20.059], [-4.162, 10.507, 20.172], [-3.179, 7.634, 20.104]]}, "structure_relaxed_in_r2scan": {"lattice_angstrom": [[4.002, 8.004, 0.0], [-8.004, 4.002, 0.0], [-2.105, 0.477, 36.951]], "species": ["Pd", "Pd", "Pd", "Pd", "Pd", "Pd", "Pd", "Pd", "Ti", "Ti", "Ti", "Ti", "Ti", "Ti", "Ti", "Ti", "P", "P", "P", "Pd", "Pd", "Pd", "Pd", "Pd", "P", "P", "Pd", "In", "In", "In", "In", "In", "Pd", "P", "P", "P", "P", "P", "Ga", "Ga", "Ga", "Ga", "Ga", "P", "P", "P", "P", "P", "In", "In", "In", "In", "In", "P", "P", "P", "P", "P", "Ga", "Ga", "Ga", "Ga", "Ga", "P", "P", "P", "P", "P", "In", "In", "In", "In", "In", "P", "P", "P", "P", "P", "Ga", "Ga", "Ga", "Ga", "Ga", "P", "P", "P", "P", "P", "In", "In", "In", "In", "In", "P", "P", "P", "P", "P", "Ga", "Ga", "Pd", "Ga", "Ga", "Ga", "Ti", "Pd", "Pd", "Pd", "Pd", "P", "Pd", "Pd", "Pd", "P", "P", "P", "P", "Ti", "Ti", "Ti", "Ti", "Ti", "Ti", "Ti", "Ti", "Pd", "Pd", "Pd", "Pd", "Pd", "Pd", "Pd", "Pd", "Pd", "Pd", "Pd", "Pd", "Pd", "Pd", "Pd", "Pd", "Ti", "Ti", "Ti", "Ti", "Ti", "Ti", "Ti", "Ti", "Pd", "Pd", "Pd", "Pd", "Pd", "Pd", "Pd", "Pd"], "cartesian_positions_angstrom": [[1.099, 6.2, -15.316], [-1.139, 1.967, -15.178], [0.139, 9.22, -15.214], [-4.164, 11.084, -15.107], [-2.207, 5.137, -15.08], [-3.128, 8.012, -14.991], [-5.84, 6.946, -15.038], [-4.887, 4.177, -15.02], [-0.046, 4.076, -14.206], [-0.926, 7.198, -14.105], [-1.98, 10.156, -13.964], [-7.078, 4.99, -13.85], [-5.099, 9.051, -13.736], [-3.016, 3.093, -13.382], [1.962, 8.113, -13.225], [-3.982, 6.117, -13.317], [0.787, 5.952, -12.796], [-0.833, 2.264, -12.737], [-0.189, 9.082, -12.649], [-1.494, 5.39, -12.348], [-3.759, 10.729, -12.25], [-6.467, 7.072, -12.199], [-5.444, 4.266, -11.942], [-2.379, 8.224, -11.999], [-4.6, 8.298, -11.45], [-3.221, 4.25, -11.242], [-0.173, 1.115, -10.804], [1.909, 7.235, -10.44], [-2.125, 10.271, -10.063], [-1.997, 6.454, -9.918], [-5.777, 5.936, -9.826], [-2.18, 2.462, -9.729], [2.211, 4.847, -9.51], [0.164, 6.018, -8.536], [0.006, 1.954, -8.374], [-4.035, 9.986, -8.345], [-0.179, 9.995, -8.323], [-3.886, 6.052, -8.208], [-4.004, 3.991, -6.989], [-3.995, 8.058, -6.958], [-0.069, -0.043, -7.03], [0.036, 4.03, -7.117], [0.02, 7.95, -7.073], [-6.035, 4.008, -5.722], [1.982, 4.007, -5.708], [1.969, 8.007, -5.704], [-1.964, 3.998, -5.741], [-1.963, 7.997, -5.709], [-2.001, 10.005, -4.164], [-6.003, 6.003, -4.164], [2.001, 6.003, -4.164], [-2.001, 2.001, -4.164], [-2.001, 6.003, -4.164], [0.0, 10.005, -2.616], [-4.002, 6.003, -2.616], [-4.002, 10.005, -2.616], [0.0, 2.001, -2.616], [0.0, 6.003, -2.616], [-4.002, 4.002, -1.308], [-4.002, 8.004, -1.308], [0.0, 0.0, -1.308], [0.0, 4.002, -1.308], [0.0, 8.004, -1.308], [-6.003, 4.002, 0.0], [2.001, 4.002, 0.0], [2.001, 8.004, 0.0], [-2.001, 4.002, 0.0], [-2.001, 8.004, 0.0], [-2.001, 10.005, 1.549], [-6.003, 6.003, 1.549], [2.001, 6.003, 1.549], [-2.001, 2.001, 1.549], [-2.001, 6.003, 1.549], [0.0, 10.005, 3.098], [-4.002, 6.003, 3.098], [-4.002, 10.005, 3.098], [0.0, 2.001, 3.098], [0.0, 6.003, 3.098], [-4.002, 4.002, 4.406], [-4.002, 8.004, 4.406], [0.0, 0.0, 4.406], [0.0, 4.002, 4.406], [0.0, 8.004, 4.406], [-6.013, 3.949, 5.723], [2.003, 4.024, 5.66], [2.002, 8.015, 5.737], [-2.011, 3.948, 5.708], [-1.981, 8.034, 5.751], [-6.107, 6.02, 7.146], [-1.95, 5.956, 7.204], [2.138, 5.98, 7.24], [-2.037, 1.99, 7.341], [-1.879, 10.015, 7.396], [-4.114, 5.898, 8.684], [-3.942, 10.046, 8.875], [0.122, 5.915, 8.734], [-0.019, 2.102, 8.877], [0.08, 9.981, 9.139], [-3.479, 7.894, 9.67], [-0.341, 7.856, 9.973], [-7.825, 4.12, 10.053], [-0.126, 4.114, 10.214], [-5.479, 5.014, 10.549], [-2.593, 4.932, 10.707], [-1.812, 2.086, 10.891], [-4.601, 2.795, 11.37], [-4.215, 9.693, 11.346], [1.02, 6.517, 11.732], [-2.13, 7.349, 11.567], [2.796, 8.028, 12.026], [-6.835, 4.822, 12.638], [0.122, 3.74, 12.659], [-4.025, 5.401, 12.708], [-2.215, 9.676, 12.958], [-2.967, 2.832, 13.04], [-5.462, 8.567, 13.06], [-0.892, 6.265, 13.188], [-0.106, 8.567, 13.641], [-1.1, 1.55, 13.963], [-4.27, 10.634, 13.964], [-3.226, 7.653, 13.957], [-5.132, 3.513, 14.263], [-6.074, 6.572, 14.312], [-2.053, 4.573, 14.476], [0.947, 5.604, 14.601], [1.835, 7.747, 15.493], [-7.215, 4.525, 15.442], [-2.133, 9.545, 15.574], [-3.138, 2.444, 15.62], [-1.178, 6.806, 15.552], [-0.117, 3.415, 15.584], [-4.062, 5.654, 15.547], [-4.977, 8.575, 15.718], [-2.066, 4.606, 17.237], [-1.071, 1.51, 17.357], [-6.127, 6.504, 17.246], [-5.146, 3.643, 17.195], [-0.132, 8.541, 17.324], [0.83, 5.589, 17.256], [-4.156, 10.677, 17.305], [-3.033, 7.56, 17.372], [-3.11, 2.591, 18.565], [1.868, 7.557, 18.764], [-7.114, 4.565, 18.769], [-2.128, 9.627, 18.648], [-1.099, 6.569, 18.795], [-0.117, 3.536, 18.653], [-5.104, 8.587, 18.576], [-4.084, 5.596, 18.646], [-2.106, 4.525, 20.12], [-1.108, 1.559, 20.159], [-6.093, 6.614, 20.002], [-5.059, 3.645, 20.002], [-0.109, 8.649, 19.985], [0.933, 5.447, 20.074], [-4.15, 10.558, 20.188], [-3.185, 7.634, 20.141]]}}], "notes_on_the_results": {"notes": ["in cell 1 the two interfaces together are rich in the semiconductor's anions, as the search could choose among a face's endings and add atoms; a real contact with fewer to draw on could have another barrier", "in its cell the two crystals have mixed, so the interface isn't abrupt: the barrier there is that of the mixed layer found, and not of the contact's own crystal and face, and the interface energy includes the heat of that reaction, as far as this thin cell and short search let it go", "the search could add or remove atoms at the chemical potentials given, as if from a reservoir, and the interface energy includes what that gained; had the two crystals been their only source, with pure elements left over or the alloy's proportions shifted, the same cells would give 0.45 J/m², or less if those elements reacted in turn", "along (001) this ordered alloy is a stack of pure planes, and the search tried only three of each face's four endings, so which parent compound's layer meets the contact, and a surplus of up to a plane, may come from that limit or from only a slight preference"]}, "run_times": ["structure search with the learned potential PET-MAD (157 atoms): 609 s on 16 vCPUs (Intel Xeon).", "r²SCAN relaxation in our DFT code (157 atoms): 204 s on 16 vCPUs (AMD EPYC).", "r²SCAN single point in our DFT code (157 atoms): 474 s on 60 vCPUs (AMD EPYC)."]}